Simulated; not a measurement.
{"formula": "Sc4Mn2Ga3C3", "space_group": "C2/c", "property": "Bader charges", "method": {"name": "r²SCAN, with Bader's analysis of the density", "program": "our DFT code", "known_error": "In our tests on over 100 crystals, our DFT code's and VASP's mean charges of an element differed by 0.01 e in the median, and by about 0.3 e at most, in perchlorates, where our DFT code's match a calculation with all the electrons."}, "notes": ["A Bader charge is not an oxidation state: in a salt it's usually smaller, and in an alloy it also counts how the atoms share the space.", "Our own script averages the atoms' charges, and gives any maximum of the density on a bond between two like atoms of a non-metal or metalloid to those atoms.", "Electrons between the atoms, as in an electride, count as an atom's unless the density has a maximum there.", "The remaining notes are on the crystal's structure and ground state.", "r²SCAN can give a metal moments that are too large, or that the real one lacks, and can choose the wrong order."], "structure": {"cell": {"a": 9.531, "b": 5.517, "c": 13.717, "beta": 103.57}, "sites": [["Sc", "8f", 0.116, 0.0776, 0.0944], ["Sc", "8f", 0.2152, 0.0851, 0.4057], ["Mn", "8f", 0.0608, 0.4139, 0.925], ["Ga", "4e", 0, 0.8536, 0.25], ["Ga", "8f", 0.1356, 0.4467, 0.2475], ["C", "4c", 0.25, 0.25, 0], ["C", "8f", 0.0786, 0.2639, 0.4998]], "relaxed_in": "r²SCAN", "starting_structure": "a calculated one from the Open Quantum Materials Database"}, "values": {"mean_charges_e": {"Sc": 1.62, "Mn": 0.79, "Ga": -0.82, "C": -1.86}, "mean_basin_volumes_Å3": {"Sc": 10.4, "Mn": 11.5, "Ga": 23.0, "C": 14.0}}, "ground_state": {"method": "r²SCAN", "program": "our DFT code", "energy_above_hull_meV_per_atom": 27, "magnetic_order": "antiferromagnetic"}, "run_times": {"this_property": ["Our DFT code, r²SCAN single point with Bader charges (24 atoms, 300 k-points, spin-polarised): 4.2 min on 16 vCPUs (Intel Xeon)."]}}